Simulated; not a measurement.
{"formula": "Y3Ni2Pd", "space_group": "P4/mmm", "property": "orbital make-up of the electronic states", "method": {"name": "r²SCAN, with Löwdin's projections of the states", "program": "our DFT code", "known_error": "In our tests on 61 crystals, our DFT code and VASP agreed within 0.05 eV on a centre and 1 point on a share nine times in ten, but another choice of orbitals often changes a share by 10 to 60% of itself, and typically moves a centre by 0.1 eV, or by 0.3 for an early metal's d and 0.7 for a metal's p."}, "notes": ["Our DFT code projects the states on free atoms' orbitals, made orthogonal by Löwdin's method, and our own script averages over energy, so counts and shares are approximate.", "A shell's centre is the mean energy of the middle 80% of its filled states, over all its element's atoms, and its marks are the means around their 10% and 90% points. Its count includes its share of the bonds, so a formally empty shell has one too.", "Energies are from the Fermi level, and states are counted down to −12 eV, or −17 for Y 4d. A shell may have gaps between its marks, so its centre is a mean and needn't be a level. Weight in a distant band can pull a mark far out, and the centre too.", "Densities of states are of both spins, and are converged to about 5%, except beside narrow peaks and in dips. Those at the Fermi level are averaged over about 0.1 eV, so beside a steep edge they take in its tail.", "The rest of the states lies in shells that aren't named, such as most elements' outer s, or in no orbital, as between the atoms. Most metals' empty p shells aren't projected on, so their neighbours' counts and shares take in part of that weight.", "The d shell of Y is wide enough to take in part of the neighbours' states, so its weight in the filled states and at the Fermi level can be too high."], "values": {"filled_shells": {"Y 4d": {"electrons_per_atom": 2.2, "centre_eV": -2.24, "lower_mark_eV": -4.0, "upper_mark_eV": -0.4}, "Ni 3d": {"electrons_per_atom": 8.9, "centre_eV": -1.78, "lower_mark_eV": -2.4, "upper_mark_eV": -1.1}, "Pd 4d": {"electrons_per_atom": 9.3, "centre_eV": -3.49, "lower_mark_eV": -4.2, "upper_mark_eV": -2.4}}, "states_at_the_fermi_level_per_eV_per_atom": 0.64, "mean_states_per_eV_per_atom_in_ranges_from_the_fermi_level": {"−1.5 to 0 eV": 0.74, "−0.3 to 0 eV": 0.63, "0 to 0.3 eV": 0.63, "0 to 1.5 eV": 0.92}, "shares_at_the_fermi_level_percent": {"Y 4d": 48, "Ni 3d": 26, "Pd 4d": 4, "the rest": 23}, "states_at_the_fermi_level_per_eV_per_atom_of_its_element": {"Y 4d": 0.61, "Ni 3d": 0.5, "Pd 4d": 0.16}}, "structure": {"cell": {"a": 3.407, "c": 10.282}, "sites": [["Y", "1a", 0, 0, 0], ["Y", "2g", 0, 0, 0.3246], ["Ni", "2h", 0.5, 0.5, 0.1641], ["Pd", "1d", 0.5, 0.5, 0.5]], "relaxed_in": "r²SCAN", "starting_structure": "a calculated one from the Alexandria database"}, "ground_state": {"method": "r²SCAN", "program": "our DFT code", "energy_above_hull_meV_per_atom": 55, "magnetic_order": "none"}, "notes_on_the_results": {"notes": ["Within 1.5 eV of the Fermi level the density of states, per eV and atom and averaged over about 0.1 eV, is highest (2.80) at the lower end of that range. Within 1.5 eV of the Fermi level it is lowest (0.51) at −0.90 eV."]}, "run_times": {"this_property": ["Our DFT code, r²SCAN single point with density of states (6 atoms, 400 k-points, 2,527-point k-mesh for the density of states): 67 s on 4 vCPUs (Intel Xeon)."]}}